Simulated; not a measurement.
{"formula": "BaPbF6", "space_group": "R-3", "property": "point defect", "of": {"defect": "Al on Pb's site"}, "method": {"name": "r²SCAN supercell at one k-point, searched from several starting structures in PBEsol, relaxed in VASP, given its energies by single points in our DFT code, corrected for its size, and set against HSE06's band edges", "program": "VASP 6.6.1 for the supercells' structures, with our DFT code for their energies, our DFT code for the band edges and the permittivity, and pydefect 0.10.1 for the correction", "known_error": "Twenty-four acceptors' levels were 0.26 eV from measured ones on average, and mostly too deep, and localised holes were up to 0.8 eV too deep; formation energies were 0.5 eV off for Schottky and Frenkel pairs, nearly all in halides, and a like calculation of neutral oxygen vacancies was 0.8 eV off. All those tests but the oxygen vacancies' had VASP's energies for the supercells, and not our DFT code's. The cells weren't relaxed again in our DFT code, which would usually change the energies only slightly. A capture's relaxation and emission peak are more sensitive to that."}, "notes": ["Charges from +1 to −1 were calculated, in a supercell of 64 atoms whose images lie 10.0 Å apart. There, at one mean-value k-point, away from Γ, VASP relaxed nine defect structures with PBEsol, and then, with r²SCAN, the best at each charge that the defect held. A relaxation stops, often at its first step in the second functional, once it is predicted to gain under 4 meV more in the first or 8 meV in the second, and that gain is counted. One that runs out of steps may have up to 50 meV left. The size correction (after Kumagai and Oba) uses a static permittivity of 9.2 to 9.9 by axis.", "Only the nearest neighbours are listed, so longer bonds may be left out. In such a compound of Pb, HSE06's gap may be too wide as well as too narrow, and the levels' depths err with it. The edges' error also passes into the formation energies of charged states, and of those with a shallow or localised carrier.", "The remaining notes are on the crystal's structure and ground state.", "The gap of a halide in r²SCAN is typically 25 to 35% too narrow, by our tests."], "caution": "Some of these results are doubtful; see the notes after them.", "values": {"host_band_gap_eV": 5.36, "stable_charges": [0, -1], "further_charges_may_be_stable": true, "transition_levels": [{"charges": "0/-1", "above_valence_band_eV": 3.1, "below_conduction_band_eV": 2.27, "kind": "hole localised at the defect"}], "formation_energy_with_fermi_level_at_valence_band_top_eV": {"0": 0.91, "-1": 4.01}, "formation_energy_with_fermi_level_in_mid_gap_eV": 0.91, "growth_for_these_energies": {"favours_the_defect": "most", "chemical_potentials_from_elements_at_0_K_eV": {"Al": -12.21, "Pb": -6.35}, "in_equilibrium_with": ["F₂ gas at 1000 K and 1 bar", "solid BaAlF₅ from the Materials Project"]}, "unpaired_electrons": {"0": 1, "-1": 0}, "capture_of_a_carrier": {"charge_before": 0, "captures": "electron", "zero_phonon_line_eV": 2.26, "relaxation_energy_eV": 2.03, "mean_phonon_energy_meV": 51, "huang_rhys_factor": 39.9, "classical_barrier_to_nonradiative_capture_eV": 0.01, "emission_peak_if_radiative_eV": null, "emission_width_at_300_K_eV": null}}, "structure": {"cell": {"a": 7.449, "c": 7.517}, "sites": [["Ba", "3a", 0, 0, 0], ["Pb", "3b", 0, 0, 0.5], ["F", "18f", 0.059, 0.2379, 0.6768]], "relaxed_in": "r²SCAN", "starting_structure": "a calculated one from the Materials Cloud three-dimensional crystals database, as copied in the data set Massive Atomic Diversity"}, "ground_state": {"method": "r²SCAN", "program": "our DFT code", "energy_above_hull_meV_per_atom": 0, "magnetic_order": "none"}, "notes_on_the_results": {"notes": ["Aligned by the mean electrostatic potential, HSE06's valence-band top lies 0.98 eV below r²SCAN's, and its conduction-band bottom 0.37 eV above r²SCAN's, whose gap is 4.01 eV with the supercell's settings. These values leave out spin–orbit coupling, which widens the ground state's gap by 0.02 eV. Unless it is said below, a deep level stays put while those edges move, so its depth changes by that edge's shift.", "The formation energies and levels are from single points in our DFT code with r²SCAN, at the same k-point, on the structures that VASP relaxed: the perfect cell's and the defect's at charges of +1, 0 and −1, and also as the trapped hole distorts it. The elements' energies are our DFT code's too, as the chemical potentials are. The structures, the spins, the orbitals that decide which states count and the relaxation that follows a capture are VASP's. So are r²SCAN's own gap and band edges above, and the energy by which the perfect crystal traps a carrier, which therefore compares only roughly with the energies here.", "At the level (0/−1) the hole is localised on a pair of F that were 2.53 Å apart. Its energy is taken from the orbital that it empties, in the distorted cell with that orbital filled, since r²SCAN would spread it out, and moves with the valence-band top from r²SCAN to HSE06. It isn't known whether the defect can turn positive, since no starting structure put a second hole into the first one's distortion.", "At a charge of −1, it has 6 F at 1.83 Å, where Pb had 6 F at 2.08 Å. At a charge of 0 the defect has the localised hole. It is shared by two F, which close from 2.53 to 2.06 Å and hold 54% and 43% of its orbital.", "At a charge of 0 the defect can capture an electron from the conduction-band bottom, which frees 2.26 eV. The atoms then move, by 5.3 amu^½ Å in mass-weighted distance, and give 2.03 eV to phonons, so the emission peaks at 0.24 eV. Of that relaxation, 0.63 eV is the correction for the cell's size, mostly for the ions' polarisation beyond it. The motion and its forces are only those within the cell. By the forces that set off that motion, the phonons' mean energy is 51 meV, and so the Huang–Rhys factor is 40. That makes the band 0.76 eV wide at half its height in the cold, and 0.87 eV at 300 K. The two states' parabolas cross 0.01 eV up, which is the classical barrier to capture without light. Any error in HSE06's gap passes into these energies. Stiff modes rule the phonons' mean energy, so the Huang–Rhys factor is a lower bound. By these energies so much of what the capture frees goes to phonons that it would hardly give light, so its peak and width are only for information. The electron is taken from its band's edge, though by this method it first traps itself in this crystal, by 1.15 eV, which would lower the zero-phonon line by as much. In our tests in GaN, this method's emission peaks were 0.15 to 0.9 eV too low.", "These further numbers aren't settled. A state at a charge of +1 isn't counted, since this method can't put a further, loosely held hole on the same footing as the trapped first one. If it is counted, then by r²SCAN's own states, at +1, 0 and −1, without the trapped one, (+1/0) lies 0.76 eV above the valence-band top.", "By this method a hole also traps itself in the perfect crystal, by 1.52 eV, so no more than the rest of its depth binds it to the defect.", "F₂ is taken as no richer than at 1000 K and 1 bar, and all else is at 0 K. With the Fermi level less than 1.35 eV below the conduction-band bottom its energy is below zero, so it would form until it had pushed the Fermi level back."]}, "run_times": {"this_property": ["Our DFT code, r²SCAN single point (8 atoms, 81 k-points): 6 s on 4 vCPUs (AMD EPYC).", "Our DFT code, HSE06 single point with band energies (8 atoms, 54 k-points, bands at 2 k-points): 19 s on 16 vCPUs (AMD EPYC).", "Our DFT code, r²SCAN single point with band energies (8 atoms, 160 k-points, bands at 4 k-points): 8 s on 4 vCPUs (AMD EPYC).", "Our DFT code, r²SCAN DFPT Γ-point phonons, permittivity and Born charges with their ground state (8 atoms, 81 k-points, further k-points of its own for the field's response): 16 s on 16 vCPUs (AMD EPYC).", "pydefect, finite-size charge corrections, 16 runs: 2 to 3 s each on 4 vCPUs, summing to 35 s.", "Our DFT code, r²SCAN single point, 5 runs (64 atoms, 1 k-point): from 49 s (charged cell) to 1.7 min (spin-polarised) on 4 vCPUs (Intel Xeon), summing to 5.6 min.", "Our DFT code, r²SCAN single point with band energies (8 atoms, 160 k-points, bands at 18 k-points): 20 s on 4 vCPUs (Intel Xeon).", "Its runs, timed or not, include those on the perfect crystal, and any on an element, but not those behind its hull of competing phases."]}}